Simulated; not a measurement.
{"formula": "LiUSiO5", "space_group": "C2/c", "property": "refractive index and optical absorption", "method": {"name": "r²SCAN+U by independent particles, moved to HSE06's gap, without excitons, local fields, phonons or spin–orbit coupling", "program": "dft", "known_error": "We have no test on magnets, and in our tests on 54 other crystals with direct gaps over 1.2 eV, it missed the refractive index measured below the gap by 3% on average."}, "notes": ["In a magnet one shift for all transitions is crude, and those within an ion's own shell, which colour many such crystals, are missing. With uranium, spin–orbit coupling could lower the edge by anything from almost nothing to about 1.2 eV, and no value from this spectrum is corrected for that. If p, d or f levels of uranium form a band edge, spin–orbit coupling mixes them, which can brighten a weak or forbidden transition, though not one that parity forbids, and can shrink the spread between polarisations. r²SCAN+U misplaces the f levels of uranium, so the transitions from or to them are unreliable.", "Spin–orbit coupling, which is left out, splits a partly filled f shell, and may change the gap and this spectrum markedly.", "The onsets share the error of HSE06's gap. We have no test on such magnets, and in our tests on four magnetic dioxides of actinides HSE06 missed the measured gap by 0.3 eV on average.", "The remaining notes are on the crystal's structure and ground state.", "The ground state's moments on uranium are the spins alone, without the orbital moments that spin–orbit coupling brings. The real moments on uranium, and their order, may be quite different, or they may vanish.", "In our tests on UO₂, CeO₂ and CeF₃, the gap in r²SCAN+U was about 1 to 3 eV too narrow (against the measured gaps in Chen and Kaltsoyannis, J. Phys. Chem. C 126, 11426, 2022; Lukens et al., Chemical Science, 2023; and Itoh et al., Journal of Luminescence, 2009).", "With spin–orbit coupling a gap in r²SCAN+U is usually too narrow, so it needn't be nearer the real one than the gap without.", "r²SCAN+U can choose the wrong magnetic order, or give one to a crystal that really has none."], "values": {"refractive_index_at_long_wavelengths": 1.8, "electronic_permittivity": 3.24, "refractive_index_at_589_nm": 1.83, "refractive_index_at_589_nm_by_polarisation": {"perpendicular to the bc plane": 1.8, "along b": 1.82, "along c": 1.87}, "birefringence_at_long_wavelengths": 0.061, "birefringence_at_589_nm": 0.066, "abbe_number": 35, "onset_of_direct_absorption_at_1_per_μm_eV": 5.19, "onset_above_band_gap_eV": 1.2, "onset_of_direct_absorption_at_10_per_μm_eV": 5.38, "direct_absorption_at_589_nm_per_μm": 0, "efficiency_of_an_ideal_solar_cell_0.5_μm_thick_by_direct_absorption_percent": 0.0}, "structure": {"cell": {"a": 7.905, "b": 8.236, "c": 7.916, "beta": 119.57}, "sites": [["Li", "4e", 0, 0.3262, 0.25], ["U", "4a", 0, 0, 0], ["Si", "4e", 0, 0.6378, 0.25], ["O", "4e", 0, 0.0934, 0.25], ["O", "8f", 0.0102, 0.2483, 0.587], ["O", "8f", 0.1833, 0.4884, 0.8475]], "relaxed_in": "r²SCAN+U (U = 1 eV on uranium)", "starting_structure": "a calculated one from the Alexandria database"}, "ground_state": {"method": "r²SCAN+U", "program": "dft", "energy_above_hull_meV_per_atom": 17, "magnetic_order": "antiferromagnetic"}, "notes_on_the_results": {"notes": ["Every transition is moved up by 1.38 eV, which makes the least direct gap 4.00 eV, as in HSE06. That is also its band gap, to within 0.02 eV.", "The transition across r²SCAN+U's least direct gap, at Γ, is forbidden or nearly so: its Kane energy 2|p|²/m is under 0.01 eV. No transition at that point up to 3.0 eV higher has a mean Kane energy of 1 eV.", "Direct absorption that is under 1 per μm, but can still matter in a thick piece, begins at the least direct gap of 4.00 eV.", "Some polarisation reaches 1 per μm at 4.99 eV, and at 5.32 eV all of them do, a spread of 0.33 eV. The first polarisation lies at 3° from c and the last along b, 90° apart. In between, the strongest absorption falls back to 0.57 per μm, at 5.08 eV.", "Up to 11 eV, the mean ε₂, smoothed by 0.1 eV, has peaks of 2.7 at 5.7 eV, 2.5 at 7.0 eV, 2.4 at 8.5 eV and 3.1 at 10.3 eV."]}, "run_times": {"this_property": ["HSE06 single point with band energies, 2 runs (16 atoms, 45 k-points, spin-polarised): 6.0 min (bands at 6 k-points) and 6.4 min (bands at 8 k-points) on 16 vCPUs (Intel Xeon).", "PBEsol+U single point, 2 runs (16 atoms, 18 k-points, spin-polarised): 15 to 19 s each on 4 vCPUs (Intel Xeon).", "PBEsol+U search for the lowest filling of the orbitals (16 atoms, 18 k-points, spin-polarised, light settings): 50 s on 4 vCPUs (Intel Xeon).", "r²SCAN+U single point with independent-particle optics, 2 runs (16 atoms, 175 k-points, spin-polarised): 2.1 min (1 k-point for the optics, 50 empty bands) and 9.0 min (73 empty bands, k·p interpolation between the k-points) on 16 vCPUs.", "Together these used 6.4 vCPU-hours."]}}